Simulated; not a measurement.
{"formula": "Ti4SnSbN2", "space_group": "P-6m2", "property": "optical response and colour of a metal", "method": {"name": "r²SCAN", "program": "dft", "known_error": "In our tests on 21 metals, its reflectance near 633 nm missed the measured one by 4 percentage points in the median, but by 19 to 28 in copper, TiN and AuAl₂, and in an earlier test by 38 in VN."}, "notes": ["The spectrum is that of independent particles, without local fields or spin–orbit coupling. The free electrons' damping isn't calculated, but taken as 0.1 eV. The transitions between bands are smeared by 0.1 eV, and their lifetimes, which would smooth peaks and dips, are left out.", "A reflectance is a flat surface's at normal incidence, and the colour is that of its mirror reflection in daylight. They and ε are means over polarisations. The film is free-standing and has that mean ε, and the sunlight is AM1.5G. The sphere is far smaller than the wavelength, and a value for a range is a mean over photon energy.", "The lowest plasmon is taken as the first energy at which ε₁ rises through zero with an ε₂ under 2, or under 5 if that zero is sharp. The strongest peak of energy loss can lie far higher. Over 8 eV ε₁ often grazes zero, so the plasmon can be many eV wide, and another zero could have counted. Its energy hasn't been tested against measurement."], "values": {"unscreened_plasma_energy_of_free_electrons_eV": 4.61, "least_unscreened_plasma_energy_over_polarisations_eV": 2.99, "polarisation_of_plasmon_and_onset": "across c", "lowest_plasmon_eV": 15.78, "interband_onset_eV": null, "reflectance_percent": {"450 nm": 51, "550 nm": 50, "633 nm": 54, "650 nm": 54}, "permittivity_at_633_nm": {"ε1": -1.7, "ε2": 18}, "interband_ε2": {"0.5 eV": 44, "0.75 eV": 38, "1 eV": 43, "1.25 eV": 32, "1.5 eV": 24, "2 eV": 18, "3 eV": 12, "5 eV": 8.9}, "plasmonic_quality_−ε1/ε2_at_633_nm": 0.1, "colour_CIELAB": {"L*": 77, "a*": 1, "b*": 1, "C*": 2}, "sunlight_absorbed_by_an_opaque_piece_percent": 41, "daylight_through_a_10_nm_film_percent": 26, "width_of_hyperbolic_range_eV": 0.0, "absorption_of_a_small_sphere_in_water_um2_per_um3": {"400 to 700 nm": 17, "700 to 1350 nm": 5.1}, "mean_interband_ε2_from_800_to_2500_nm": 36}, "structure": {"cell": {"a": 3.21, "c": 13.025}, "sites": [["Ti", "2g", 0, 0, 0.3329], ["Ti", "2h", "1/3", "2/3", 0.1769], ["Sn", "1a", 0, 0, 0], ["Sb", "1d", "1/3", "2/3", 0.5], ["N", "2i", "2/3", "1/3", 0.2544]], "relaxed_in": "r²SCAN", "starting_structure": "a calculated one from the Open Quantum Materials Database"}, "ground_state": {"method": "r²SCAN", "program": "dft", "energy_above_hull_meV_per_atom": 67, "magnetic_order": "none"}, "notes_on_the_results": {"notes": ["The free electrons' plasma energy is 4.61 eV (5.2 across c and 3.0 along c). The plasmon is given for light polarised across c, where the crystal conducts best. That polarisation's ε₁ first rises through zero at 2.22 eV, but with an ε₂ of 15 that is too damped to count as a plasmon. The lowest zero that is sharp, or has little loss, is the plasmon at 15.78 eV.", "Up to 8 eV, the mean ε₂ of the transitions between bands has a local peak of 8.4 at 6.4 eV. For light polarised across c, the ε₂ of the transitions between bands is already over 1 at 0.3 eV, the lowest energy that is looked at, so no onset is given. A clear window, in which it stays under 1 just above the plasmon, is looked for only where the plasmon lies under 5 eV.", "At 633 nm, depending on the polarisation, it reflects 53% across c and 56% along c, a contrast of 3 points.", "The absorption of a small sphere of it in water has no strong, clear peak between 0.5 and 5 eV, but rises to 54 μm² per μm³ by 5 eV. The sphere's plasmon needs ε₁ near −3.5 and a small ε₂.", "From 4.46 eV to 5.37 eV, ε₁ is negative for one polarisation and positive for another, and that is the widest of several such stretches. But to count as hyperbolic it has to be larger in size than ε₂ in both, and no such range is 0.05 eV wide. Within that stretch it comes nearest at 5.08 eV, where ε is −4.0 + 8.4i across c and 3.7 + 11i along c."]}, "run_times": {"this_property": ["r²SCAN single point with independent-particle optics (8 atoms, 784 k-points, 103 bands, k·p interpolation between the k-points): 81 s on 4 vCPUs (AMD EPYC)."]}}